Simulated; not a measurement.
{"formula": "MgSc2O4", "space_group": "Fd-3m", "property": "infrared spectrum", "method": {"name": "r²SCAN, from the harmonic vibrations at Γ and the Born charges", "program": "dft", "known_error": "In our tests of r²SCAN on 200 measured infrared and Raman lines of 41 crystals, half of the frequencies were within 1.6% and nine in ten within 7%, soft ones worst, but no intensity was compared with a measurement."}, "notes": ["By symmetry, the optical modes are A1g + Eg + 3T2g, seen in Raman spectra alone; 4T1u, seen in infrared spectra alone; and 2A2u + 2Eu + T1g + 2T2u, seen in neither.", "Only a few kinds of bond are examined in naming a mode's motion, so it may also stretch others.", "The lines are at their harmonic, transverse frequencies. Stability away from Γ wasn't calculated. Intensities are areas, averaged over directions and for a mole of the formula as it's written. A relative one has the largest as 100, and is null where symmetry forbids the line. Only the main shares of the kinetic energy are given.", "The remaining notes are on the crystal's structure and ground state.", "The gap in r²SCAN is typically 20 to 30% too narrow, by our tests."], "values": {"infrared_active_lines": 4, "strongest_line_cm-1": 332, "its_intensity_km_per_mol": 4993, "total_intensity_km_per_mol": 6264, "highest_polar_longitudinal_frequency_cm-1": 700, "lines": [{"frequency_cm-1": 132, "symmetry": "T2u", "relative_intensity": null, "raman_active": false, "kinetic_energy": "Sc 89%"}, {"frequency_cm-1": 259, "symmetry": "T1u", "relative_intensity": 0, "raman_active": false, "kinetic_energy": "Mg 45%, Sc 43%"}, {"frequency_cm-1": 271, "symmetry": "Eu", "relative_intensity": null, "raman_active": false, "kinetic_energy": "Sc 100%"}, {"frequency_cm-1": 290, "symmetry": "T2g", "relative_intensity": null, "raman_active": true, "kinetic_energy": "Mg 80%, O 20%"}, {"frequency_cm-1": 332, "symmetry": "T1u", "relative_intensity": 100, "raman_active": false, "kinetic_energy": "O 68%, Sc 29%", "motion": "stretches Sc–O"}, {"frequency_cm-1": 360, "symmetry": "T2u", "relative_intensity": null, "raman_active": false, "kinetic_energy": "O 89%", "motion": "stretches Sc–O"}, {"frequency_cm-1": 369, "symmetry": "T1g", "relative_intensity": null, "raman_active": false, "kinetic_energy": "O 100%", "motion": "stretches Sc–O"}, {"frequency_cm-1": 384, "symmetry": "Eg", "relative_intensity": null, "raman_active": true, "kinetic_energy": "O 100%", "motion": "stretches Sc–O"}, {"frequency_cm-1": 411, "symmetry": "T1u", "relative_intensity": 6, "raman_active": false, "kinetic_energy": "Mg 38%, Sc 37%, O 25%", "motion": "stretches Mg–O"}, {"frequency_cm-1": 464, "symmetry": "Eu", "relative_intensity": null, "raman_active": false, "kinetic_energy": "O 100%", "motion": "stretches Sc–O"}, {"frequency_cm-1": 472, "symmetry": "T2g", "relative_intensity": null, "raman_active": true, "kinetic_energy": "O 80%, Mg 20%", "motion": "stretches Mg–O and Sc–O"}, {"frequency_cm-1": 518, "symmetry": "T1u", "relative_intensity": 19, "raman_active": false, "kinetic_energy": "O 59%, Sc 41%", "motion": "stretches Sc–O"}, {"frequency_cm-1": 522, "symmetry": "A2u", "relative_intensity": null, "raman_active": false, "kinetic_energy": "Sc 86%"}, {"frequency_cm-1": 565, "symmetry": "A2u", "relative_intensity": null, "raman_active": false, "kinetic_energy": "O 86%", "motion": "stretches Sc–O"}, {"frequency_cm-1": 574, "symmetry": "T2g", "relative_intensity": null, "raman_active": true, "kinetic_energy": "O 100%", "motion": "stretches Sc–O"}, {"frequency_cm-1": 629, "symmetry": "A1g", "relative_intensity": null, "raman_active": true, "kinetic_energy": "O 100%"}]}, "structure": {"origin_choice": 2, "cell": {"a": 8.746}, "sites": [["Mg", "8a", 0.125, 0.125, 0.125], ["Sc", "16d", 0.5, 0.5, 0.5], ["O", "32e", 0.2588, 0.2588, 0.2588]], "relaxed_in": "r²SCAN", "starting_structure": "a calculated one from the Alexandria database"}, "ground_state": {"method": "r²SCAN", "program": "dft", "energy_above_hull_meV_per_atom": 45, "magnetic_order": "none"}, "notes_on_the_results": {"notes": ["The Born charges, as means over directions and each element's atoms, are 2.24 for Mg, 3.52 for Sc and −2.32 for O. A line's dipole needn't follow from the mean Born charges, since their principal values run from 2.88 to 4.80 for Sc. A flat surface's strongest phonon polariton, at which the permittivity is −1, lies at 650 cm⁻¹."]}, "run_times": {"this_property": ["r²SCAN DFPT Γ-point phonons, permittivity and Born charges with their ground state (14 atoms, 4×4×4 k-mesh, further k-points of its own for the field's response): 14 s on 16 vCPUs (AMD EPYC)."]}}